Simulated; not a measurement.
{"film": "amorphous In–Ga–Zn oxide (In:Ga:Zn = 1:3:2)", "defect": "one added F", "series": "Added F atoms in amorphous In–Ga–Zn oxide (In:Ga:Zn = 1:3:2), from site to site", "method": "Plane-wave PAW DFT in our DFT code, at the one k-point (¼, ¼, ¼) and at the film's own fixed lattice. r²SCAN found the structures, with the middle of a smooth cutoff at 330 eV in the searches and then at 540 eV. HSE06, DD-PBE0 and HISS are single points at those structures, at 510 eV. DD-PBE0 has 1/ε∞ = 0.294 of exact exchange, by the film's calculated ε∞, and HISS is a double range-separated hybrid. An even number of electrons was relaxed without spin, and then tested for a lower magnetic state in r²SCAN, but not in the hybrids. \"HSE06, relaxed\" is no single point, but has each structure converged again in HSE06. At each charge DFT relaxed starting structures about the site. Where a first round of those gave a form of the wanted sort, with an even number of electrons, a learned potential proposed more. The lowest form of that sort was taken, which needn't be the lowest in the cell. Where hops were searched, it then settled, step by step, into any lower minimum that it reaches with its charge kept, either over less than 0.2 eV or, if that minimum is no hop away, by a way no higher than its lowest hop. The film wasn't annealed about it. Only the ion F⁻ was searched, between the film's atoms or in the place of an O that it pushes out. The first starts lay within about 3.5 Å of the chosen O, and were followed wherever they relaxed to. A formation energy has the Fermi level at the same method's conduction edge, counts F from ½F₂ at rest, and has Kumagai and Oba's correction for a charge's images. The edges are from a 2×2×2 mesh through Γ. Electrons that spread over more than a quarter of the atoms are the band's, and give no value. Atoms' charges and spins, lengths and harmonic wavenumbers are r²SCAN's, the last with all but the defect's own atoms held. A free energy adds the ideal gases, those atoms' modes and an O₂'s spin states, less the chosen O's three modes for each O of the film that those atoms include or replace, and no other change in the film's vibrations or edges. To see whether the glass itself had relaxed, each of r²SCAN's forms was undone and relaxed, which can miss a gain. A form one hop away wasn't, and may include one. It's the end of a hop that was recorded, and others may end lower. In, Ga and Zn count as bonded to O, F or N within 2.65, 2.35 and 2.5 Å, and to Cl within 0.35 more. Two anions are bonded within 2.1 Å, or 2.3 with Cl. A metal's count of O leaves out an added O₂. Its bond to O is broken or made if it passes that length by 0.15 Å on both sides. Coordinates are in Å from the middle of the defect's anions, or from the O that has most of a lone hole, as are a form's distances to the chosen site and to other forms. The film's change leaves out any atom that is added or taken out, with its bonds.", "film's_making": "The film is modelled by 8 cubic, periodic and stoichiometric cells of 168 atoms, with no surface and no hydrogen of their own. A learned potential cooled each from a melt, at 10 K/ps from 1,900 to 700 K, at no pressure. r²SCAN relaxed the cells to zero pressure, though a cube keeps a shear stress of about 1 GPa, and aged them: it put a vacancy (neutral, and +2) or a proton at each O, or a hydride beside each metal atom, relaxed, undid that and relaxed again, and kept any form that was over 0.04 eV lower with no O–O or metal–metal bond. A wider search can still find lower ones. A sputtered or ALD film isn't made so, and its structure may differ.", "known_errors": "At 30 sites of ten such defects in three compositions, r²SCAN's search was repeated with up to twice the starts and other random shakes. Of their 55 forms, 51 kept their energy within 0.05 eV. The other four differed by 0.3 to 0.5 eV (20 to 35% of r²SCAN's mean gap), two each way, so a search can miss a lower form. In cells four times as large, relaxed again in r²SCAN at the lower cutoff and with no new search, 55 formation energies moved by 0.13 eV, and 39 levels by 0.12 (root mean squares; both about 9% of that gap). Those of charged added O, of two holes and of two trapped electrons moved by up to 0.5. At the same structures, 16 r²SCAN levels differed in VASP by 0.04 eV, and 47 formation energies by 0.08 (root mean squares; 3 and 6% of that gap).", "lab_check": "No energy or level of this defect in an amorphous film was compared with a measurement, so those and their trends with composition are unchecked. In crystals, the enthalpies of making ZnF₂ and GaF₃ from their metals' oxides and F₂, with O₂ given off, were compared with measured ones, at 298 K and with r²SCAN's harmonic modes. HSE06's were 2.5% off (0.05 eV for each F; a root mean square), within our bar of 0.2 eV, r²SCAN's and DD-PBE0's 3%, and HISS's 6%. HSE06's gap of amorphous InGaZnO₄ is 21% under measured ones, and DD-PBE0's and HISS's are 8 to 9% over.", "cell": {"atoms": "In12 Ga36 Zn24 O96", "side_Å": 12.81, "film's_density_g/cm³": 5.48}, "site": "cell 2, site 85, an O that was chosen at random, apart from its cell's others", "cell's_gap_eV": {"r²SCAN": 1.63, "HSE06": 2.78, "DD-PBE0": 3.92, "HISS": 3.7, "HSE06, relaxed": 2.83}, "calculated_static_permittivity_in_the_correction": 11.3, "charges": [{"charge": "−1", "starting_structures": "45", "it_is": "a fluoride ion", "its_anions": [{"atom": "F", "its_metals_(and_how_many_O_each_has)": "Ga at 1.91 Å (4 O), Zn at 2.16 Å (4 O)", "Bader_charge_e": -0.8}], "from_the_chosen_site_Å": 4.5, "film's_change": {"furthest_move": "Zn by 0.73 Å", "move_over_0.5_Å": "1 Zn and 1 O", "bonds_broken": "1 In–O and 2 Zn–O", "bonds_made": "2 Zn–O"}, "atoms_within_3.5_Å_xyz": "F 0.00 0.00 0.00; Ga -0.47 1.03 1.54; Zn 0.66 1.10 -1.74; Ga -2.30 -0.37 -0.97; O -1.26 0.12 -2.37; O -2.53 0.91 0.37; O -1.19 -0.55 2.41; O 1.47 0.86 2.18; Ga -1.26 -2.12 1.37; O -0.38 2.71 0.74; O -1.93 -2.05 -0.36; O 2.18 1.71 -0.64; Ga 2.78 0.78 0.78; O 0.44 -2.78 1.47; O 2.97 -1.05 0.91; O 1.45 -0.16 -2.99; Zn -1.74 2.95 -0.67", "its_own_atoms'_wavenumbers_cm⁻¹": [410, 257, 228], "formation_energy_eV": {"r²SCAN": -3.64, "HSE06": -3.57, "DD-PBE0": -4.08, "HISS": -4.07, "HSE06, relaxed": -3.6}, "of_which_the_images'_correction_in_r²SCAN_eV": 0.11, "to_add_for_a_free_energy_eV": {"against": "1 bar of F₂", "100 °C": 0.33}}], "repeats": [{"method": "r²SCAN in VASP 6.6.1, with its usual PAW potentials (In_d, Ga_d, Zn, O and F), at 600 eV and at the same k-point and structures. Where a filled level lies within 0.5 eV of the conduction edge, the lower of a singlet and a triplet is taken. A charged cell's PBEsol start warns of BRMIX, as it begins from neutral atoms. The gases, the alignment, the gap and the edge are VASP's own, the last two from a run at Γ alone.", "cell's_gap_eV": 1.59, "formation_energy_by_charge_eV": {"−1": -3.71}}], "note_on_the_runs": "A run of rough relaxations has up to four, with the time of all and the steps of the longest.", "run_times": ["rough r²SCAN relaxations of a search, in our DFT code, 13 runs (168 to 169 atoms): 289 to 1,391 s each on 4 vCPUs (AMD EPYC, Intel Xeon).", "relaxations with a learned potential, and not DFT (169 atoms): 7 s on one shared H100.", "r²SCAN relaxation and single point, in our DFT code, 2 runs (168 to 169 atoms): 171 to 501 s each on 8 vCPUs (AMD EPYC, Intel Xeon).", "single points in HSE06, DD-PBE0, HISS, with the search for lower states, in our DFT code (169 atoms): 41 s on one H100.", "HSE06 relaxation and single point, in our DFT code, 2 runs (168 to 169 atoms): 20 to 23 s each on one H100.", "r²SCAN force constants by finite differences, in our DFT code, 2 runs (168 to 169 atoms): 270 to 324 s each on 8 vCPUs (Intel Xeon).", "the molecule F₂ in each method, with its modes, in our DFT code (2 atoms): 341 s on 8 vCPUs (Intel Xeon).", "rough r²SCAN relaxations of a search, in our DFT code (168 atoms): 31 s on 8 vCPUs (AMD EPYC).", "single points in HSE06, DD-PBE0, HISS, with the search for lower states, in our DFT code (168 atoms): 41 s on one H200.", "single points in r²SCAN, HSE06, DD-PBE0, HISS, with the search for lower states, in our DFT code (168 atoms): 127 s on one H200.", "single points in HSE06, with the search for lower states, in our DFT code (168 atoms): 43 s on one H200."]}